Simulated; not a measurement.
{"formula": "Zn3In2Se6", "space_group": "R3", "property": "electronic permittivity and Born charges", "method": {"name": "HSE06 perturbation theory, with the ions held, on the structure from r²SCAN+rVV10", "program": "dft", "known_error": "In our tests of HSE06 on 19 crystals without moments, the electronic permittivity was typically 2% from the measured one, and at worst 35% too low."}, "notes": ["The indices and the reflectance, at normal incidence, hold well below the gap and above the vibrations, and the polarisability is by Clausius and Mossotti's relation. A single permittivity is a mean over directions, and the single index and the reflectance follow from the mean electronic permittivity. The principal indices are listed lowest first, and the birefringence is their spread.", "Tensors have x along a and y in the plane of a and b, and a Born tensor is that of the atom at its site's listed position, with a row for each direction of the field. An element's sites are numbered in the structure's order.", "The structure's stability wasn't tested in HSE06.", "The remaining notes are on the crystal's structure and ground state.", "The gap in r²SCAN+rVV10 is typically 20 to 30% too narrow, by our tests."], "caution": "Some of these results are doubtful; see the notes after them.", "values": {"electronic_permittivity": 6.39, "refractive_index": 2.53, "principal_refractive_indices": [2.525, 2.525, 2.53], "birefringence": 0.004, "reflectance_below_the_gap": 0.187, "electronic_polarisability_Å3_per_formula_unit": 42.5, "electronic_permittivity_tensor": [[6.38, 0, 0], [0, 6.38, 0], [0, 0, 6.4]], "born_charges_e": [{"site": "Zn", "mean": 2.02, "tensor": [[2.01, -0.03, 0.25], [-0.05, 2.02, 0.07], [0.07, -0.26, 2.03]]}, {"site": "In1", "mean": 2.78, "tensor": [[2.69, 0.47, 0], [-0.47, 2.69, 0], [0, 0, 2.97]]}, {"site": "In2", "mean": 2.79, "tensor": [[2.68, -0.47, 0], [0.47, 2.68, 0], [0, 0, 3.02]]}, {"site": "Se1", "mean": -2.11, "tensor": [[-2.01, 0.01, 0], [-0.01, -2.01, 0], [0, 0, -2.31]]}, {"site": "Se2", "mean": -2.16, "tensor": [[-2.08, 0.02, 0], [-0.02, -2.08, 0], [0, 0, -2.32]]}, {"site": "Se3", "mean": -1.79, "tensor": [[-2.06, -0.04, 0], [0.04, -2.06, 0], [0, 0, -1.25]]}, {"site": "Se4", "mean": -1.86, "tensor": [[-2.08, 0.57, 0.2], [0.58, -1.43, 0.43], [0.17, 0.3, -2.07]]}]}, "structure": {"cell": {"a": 6.956, "c": 19.848}, "sites": [["Zn", "9b", 0.0016, 0.3139, 0], ["In", "3a", 0, 0, 0.1632], ["In", "3a", 0, 0, 0.4964], ["Se", "3a", 0, 0, 0.2957], ["Se", "3a", 0, 0, 0.6279], ["Se", "3a", 0, 0, 0.9503], ["Se", "9b", 0.0363, 0.3699, 0.456]], "relaxed_in": "r²SCAN+rVV10", "starting_structure": "a calculated one, made by putting other elements into a structure from the Materials Project or the Crystallography Open Database and relaxing it with the learned potential PET-OMat"}, "ground_state": {"method": "r²SCAN+rVV10", "program": "dft", "energy_above_hull_meV_per_atom": 19, "magnetic_order": "none"}, "notes_on_the_results": {"notes": ["Those differ slightly, which adds to the error of any difference between the runs, and can by itself fail a check.", "The field's k-mesh was a little too coarse. So HSE06's response is corrected by two thirds of the change that r²SCAN shows from that mesh to a converged one, since HSE06's electronic permittivity changed by about that share in our tests. Uncorrected, the mean electronic permittivity is 6.32.", "Where the gap without exact exchange is narrow or closed, as it is here, HSE06's electronic permittivity can be far off."]}, "run_times": {"this_property": ["HSE06 single point (11 atoms, 50 k-points): 31 s on 16 vCPUs (AMD EPYC).", "HSE06 DFPT permittivity and Born charges with their ground state (11 atoms, 50 k-points): 15 min on 32 vCPUs (AMD EPYC).", "r²SCAN DFPT permittivity and Born charges with their ground state (11 atoms, 50 k-points): 2.0 min on 16 vCPUs (AMD EPYC).", "r²SCAN DFPT permittivity and Born charges with their ground state (11 atoms, 98 k-points, further k-points of its own for the field's response): 61 s on 16 vCPUs (AMD EPYC).", "Together these used 9.1 vCPU-hours."]}}